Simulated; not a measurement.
{"formula": "VWIr2", "space_group": "Cmmm", "property": "optical response and colour of a metal", "method": {"name": "r²SCAN", "program": "dft", "known_error": "In our tests on 21 metals, its reflectance near 633 nm missed the measured one by 4 percentage points in the median, but by 19 to 28 in copper, TiN and AuAl₂, and in an earlier test by 38 in VN."}, "notes": ["The spectrum is that of independent particles, without local fields or spin–orbit coupling. The free electrons' damping isn't calculated, but taken as 0.1 eV. The transitions between bands are smeared by 0.1 eV, and their lifetimes, which would smooth peaks and dips, are left out.", "A reflectance is a flat surface's at normal incidence, and the colour is that of its mirror reflection in daylight. They and ε are means over polarisations. The film is free-standing and has that mean ε, and the sunlight is AM1.5G. The sphere is far smaller than the wavelength, and a value for a range is a mean over photon energy. The dip is the lowest clear local minimum from 390 to 750 nm, and its place is only rough.", "The lowest plasmon is taken as the first energy at which ε₁ rises through zero with an ε₂ under 2, or under 5 if that zero is sharp."], "structure": {"cell": {"a": 5.483, "b": 7.605, "c": 2.748}, "sites": [["V", "2a", 0, 0, 0], ["W", "2b", 0.5, 0, 0], ["Ir", "4f", 0.25, 0.25, 0.5]], "relaxed_in": "r²SCAN", "starting_structure": "a calculated one from the Alexandria database"}, "values": {"unscreened_plasma_energy_of_free_electrons_eV": 6.92, "least_unscreened_plasma_energy_over_polarisations_eV": 6.5, "polarisation_of_plasmon_and_onset": "along c", "lowest_plasmon_eV": null, "interband_onset_eV": null, "reflectance_percent": {"450 nm": 60, "550 nm": 60, "633 nm": 56, "650 nm": 55}, "permittivity_at_633_nm": {"ε1": 11, "ε2": 29}, "dip_in_reflectance": {"wavelength_nm": 690, "reflectance_percent": 55}, "interband_ε2": {"0.5 eV": 34, "0.75 eV": 17, "1 eV": 17, "1.25 eV": 25, "1.5 eV": 27, "2 eV": 29, "3 eV": 28, "5 eV": 12}, "colour_CIELAB": {"L*": 81, "a*": -2, "b*": -1, "C*": 3}, "sunlight_absorbed_by_an_opaque_piece_percent": 37, "daylight_through_a_10_nm_film_percent": 12, "width_of_hyperbolic_range_eV": 0.0, "absorption_of_a_small_sphere_in_water_um2_per_um3": {"400 to 700 nm": 7.9, "700 to 1350 nm": 4.9}, "mean_interband_ε2_from_800_to_2500_nm": 22}, "ground_state": {"method": "r²SCAN", "program": "dft", "energy_above_hull_meV_per_atom": 38, "magnetic_order": "none"}, "notes_on_the_results": {"notes": ["The free electrons' plasma energy is 6.92 eV (7.0 along a, 6.5 along b and 7.3 along c). The plasmon is given for light polarised along c, where the crystal conducts best. That polarisation's ε₁ first rises through zero at 1.23 eV, but with an ε₂ of 31 that is too damped to count as a plasmon. That polarisation has no plasmon up to 24 eV.", "Up to 8 eV, the mean ε₂ of the transitions between bands has a local peak of 34 at 2.3 eV. For light polarised along c, the ε₂ of the transitions between bands is already over 1 at 0.3 eV, the lowest energy that is looked at, so no onset is given.", "At 633 nm, depending on the polarisation, it reflects 56% along a, 53% along b and 58% along c, a contrast of 6 points by the unrounded values.", "The absorption of a small sphere of it in water has no strong, clear peak between 0.5 and 5 eV, but rises to 40 μm² per μm³ by 5 eV. The sphere's plasmon needs ε₁ near −3.5 and a small ε₂.", "From 2.49 eV to 3.15 eV, ε₁ is negative for one polarisation and positive for another. But to count as hyperbolic it has to be larger in size than ε₂ in both, and no such range is 0.05 eV wide. Within that stretch it comes nearest at 2.97 eV, where ε is 2.1 + 27i along a, 5.3 + 29i along b and −5.5 + 29i along c."]}, "run_times": {"this_property": ["r²SCAN single point with independent-particle optics (4 atoms, 1,024 k-points, 71 bands, k·p interpolation between the k-points): 69 s on 4 vCPUs (AMD EPYC)."]}}